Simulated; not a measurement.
{"formula": "YScHf2N4", "space_group": "Imma", "property": "electric field gradients and quadrupole couplings", "method": {"name": "r²SCAN", "program": "dft", "known_error": "In our tests on 74 crystals, 83 quadrupole couplings of various elements lay typically 10% from the measured ones, and within 25% four times in five, though small ones can be far off."}, "notes": ["The gradients are for atoms at rest. Vzz is the tensor's principal value of largest size. A coupling is the size of eQVzz/h, for the isotope's tabulated quadrupole moment Q (Stone, IAEA, INDC(NDS)-0833, 2021). A site's number counts its element's sites in the structure's order.", "Spin–orbit coupling is left out, which can move the gradients at and beside Hf. In our tests it moved some heavy elements' by next to nothing, and Bi's in Bi₂Se₃ by over half."], "structure": {"cell": {"a": 6.496, "b": 6.529, "c": 9.21}, "sites": [["Y", "4c", 0.25, 0.25, 0.25], ["Sc", "4a", 0, 0, 0], ["Hf", "4b", 0, 0, 0.5], ["Hf", "4d", 0.25, 0.25, 0.75], ["N", "8h", 0, 0.0155, 0.7472], ["N", "8i", 0.245, 0.25, 0.5075]], "relaxed_in": "r²SCAN", "starting_structure": "a calculated one from the Alexandria database"}, "values": {"sites": {"Y": {"Vzz_1e21_V_per_m2": 2.14, "asymmetry": 0.3}, "Sc": {"Vzz_1e21_V_per_m2": 0.43, "asymmetry": 0.7, "Vzz_axis": "at 40° to its shortest bond (to N)", "isotope": "45Sc", "quadrupole_coupling_size_MHz": 2.28, "highest_NQR_line_MHz": 0.464}, "Hf1": {"Vzz_1e21_V_per_m2": -2.91, "asymmetry": 0.44, "isotope": "177Hf", "quadrupole_coupling_size_MHz": 237, "highest_NQR_line_MHz": 49.8}, "Hf2": {"Vzz_1e21_V_per_m2": -2.42, "asymmetry": 0.69, "isotope": "177Hf", "quadrupole_coupling_size_MHz": 197, "highest_NQR_line_MHz": 40.1}, "N1": {"Vzz_1e21_V_per_m2": 0.98, "asymmetry": 0.28, "isotope": "14N", "quadrupole_coupling_size_MHz": 0.485, "highest_NQR_line_MHz": 0.397}, "N2": {"Vzz_1e21_V_per_m2": -0.99, "asymmetry": 0.13, "isotope": "14N", "quadrupole_coupling_size_MHz": 0.487, "highest_NQR_line_MHz": 0.382}}}, "ground_state": {"method": "r²SCAN", "program": "dft", "energy_above_hull_meV_per_atom": 26, "magnetic_order": "none"}, "notes_on_the_results": {"notes": ["At Y, Hf1, Hf2, N1 and N2, a coarser mesh of k-points may change the gradient by up to a quarter, or by 0.04 × 10²¹ V/m² where it is small."]}, "run_times": {"this_property": ["r²SCAN single point with electric field gradients, 2 runs (16 atoms): 14 s (8×8×8 k-mesh) and 24 s (10×10×10 k-mesh) on 16 vCPUs (AMD EPYC)."]}}